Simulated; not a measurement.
{"material": "amorphous Zr₄₅Sc₂₉Ta₁₉Mg₇ oxide", "nominal_atomic_percent": {"Mg": 2.43, "O": 65.28, "Sc": 10.07, "Ta": 6.6, "Zr": 15.62}, "how_its_cells_were_made": "The learned potential PET-MAD-S 1.6 cooled 6 melts of about 100 atoms (starting temperature 3900 to 4300 K) at 86 to 95 K/ps, with its pressure corrected to DFT's, to 45% of their starting temperature, and then to 300 K in a few ps. VASP, in r²SCAN+rVV10 without spin, then relaxed each glass's atoms and volume at 0 K. Springs kept the hot anions from pairing. So fast a quench leaves more disorder than a real glass has, and the composition may really crystallise or unmix.", "cell": "Number 1 of 6. One cell's values scatter about the glass's.", "atoms_in_the_cell": {"Mg": 3, "O": 65, "Sc": 10, "Ta": 6, "Zr": 16}, "structure": {"method": "A learned potential's quench, last relaxed in r²SCAN+rVV10 by our DFT code.", "cubic_cell_side_angstrom": 10.623, "positions_angstrom": {"Mg": [[4.11, 3.65, 5.32], [5.33, 4.28, 10.39], [0.05, 4.3, 10.47]], "O": [[9.41, 0.51, 9.77], [0.07, 4.15, 3.84], [2.45, 7.98, 9.34], [5.72, 10.47, 3.24], [1.45, 6.15, 4.89], [0.81, 6.11, 10.23], [8.9, 0.16, 6.79], [6.86, 10.59, 9.02], [10.14, 8.2, 5.72], [8.89, 3.14, 5.21], [9.58, 2.97, 9.39], [0.28, 1.06, 4.43], [0.08, 2.33, 7.0], [4.14, 1.14, 1.42], [7.84, 8.96, 4.4], [8.3, 0.83, 4.22], [6.99, 5.2, 3.27], [10.03, 7.51, 8.4], [3.96, 5.14, 9.09], [7.37, 2.99, 7.37], [5.08, 9.64, 0.5], [3.73, 5.17, 3.96], [9.29, 5.04, 7.35], [2.23, 8.94, 1.35], [8.06, 8.19, 9.97], [10.49, 9.06, 3.26], [1.64, 4.64, 7.65], [1.96, 2.87, 2.33], [2.17, 0.15, 2.96], [8.88, 5.29, 10.23], [9.63, 0.66, 1.92], [4.02, 1.84, 4.08], [5.36, 3.71, 1.82], [4.31, 10.31, 8.57], [4.15, 2.64, 10.05], [7.24, 3.28, 10.43], [4.91, 8.19, 6.52], [8.89, 6.18, 4.79], [6.87, 0.93, 1.12], [1.63, 3.27, 10.09], [6.32, 5.93, 0.8], [4.37, 7.54, 1.52], [3.23, 5.23, 1.34], [5.5, 7.88, 8.97], [9.74, 3.38, 1.35], [9.05, 6.37, 1.98], [3.7, 8.74, 4.07], [6.57, 5.15, 8.89], [1.2, 6.57, 2.28], [2.38, 1.55, 8.4], [2.09, 3.09, 5.22], [7.39, 8.5, 1.83], [4.07, 5.62, 6.35], [6.08, 10.6, 6.21], [1.37, 0.79, 0.42], [4.28, 3.05, 7.15], [7.78, 2.8, 2.57], [0.57, 10.12, 8.21], [2.19, 7.92, 6.8], [6.9, 5.97, 6.46], [7.62, 8.52, 7.37], [6.13, 3.03, 4.77], [5.71, 7.22, 3.88], [2.52, 0.07, 6.0], [10.5, 8.92, 0.48]], "Sc": [[10.6, 6.99, 3.88], [1.91, 4.79, 3.12], [1.33, 6.68, 8.27], [7.64, 7.21, 3.37], [9.07, 9.56, 8.6], [5.34, 0.76, 10.25], [7.68, 10.26, 2.61], [5.68, 9.08, 4.78], [0.36, 3.95, 6.02], [7.51, 1.49, 6.04]], "Ta": [[0.63, 10.02, 1.77], [3.06, 3.46, 8.4], [8.14, 4.11, 8.64], [2.28, 1.26, 4.62], [2.58, 2.19, 0.75], [5.9, 9.52, 7.79]], "Zr": [[8.62, 1.8, 0.4], [3.92, 9.67, 2.25], [5.27, 6.23, 7.77], [9.69, 2.46, 3.38], [3.26, 7.08, 5.28], [7.47, 4.52, 5.16], [2.46, 9.66, 7.88], [8.8, 7.03, 6.75], [5.7, 2.07, 2.86], [9.64, 10.05, 5.1], [9.58, 7.15, 0.08], [2.42, 6.99, 0.66], [0.39, 1.52, 8.69], [6.2, 7.96, 0.26], [7.9, 4.61, 1.47], [4.95, 5.75, 2.49]]}}, "density": {"method": "The volume that VASP's r²SCAN+rVV10 gave after the learned potential's quench.", "known_error": "It was 4% from the measured density (root mean square) in 45 oxide glasses and dense films.", "g_per_cm3": 5.69}, "thermal_conductivity": {"method": "Calculated by the harmonic theory of Allen and Feldman, in r²SCAN+rVV10 without spin, by our plane-wave PAW DFT code. That relaxed the cell's atoms again at its volume, to 0.003 eV/Å, and found its force constants by perturbation theory, at 500 eV and Γ. They were interpolated to 4×4×4 wavevectors, with the long-ranged forces of the Born charges. A mode's diffusivity sums its couplings to the others by the heat flux, and we gave that sum's delta function a Gaussian's standard deviation of 1.2 meV, which is four spacings of the lower half of the modes. The modes have Bose–Einstein statistics, and the structure is frozen at every temperature. Anharmonicity, the long free paths of sound waves, any electrons' heat and a film's interfaces are left out.", "known_error": "It usually reads low, and it failed its check on films. For about 55 bulk oxide glasses at room temperature, it gave a median 0.8 of the measured value, and 0.65 to 1.1 for eight in ten. About a quarter of those were measured as diffusivities, which we multiplied by our own heat capacities. For 19 oxide and nitride films the median was 0.8 too, but that range was 0.5 to 1.6, and it predicted the changes between one laboratory's films no better than assuming none. In–Zn and In–Ga–Zn oxides read 0.45 to 0.75, and no oxide of Hf or Zr could be checked. Other temperatures are nearly unchecked, and the cold values can be much lower still, as Si₃N₄'s was at 100 K.", "at_300_k_w_per_m_k": 1.04, "along_x_y_and_z_at_300_k_w_per_m_k": [0.996, 1.09, 1.04], "by_temperature_w_per_m_k": {"100 K": 0.484, "150 K": 0.7, "200 K": 0.856, "250 K": 0.965, "300 K": 1.04, "400 K": 1.13, "500 K": 1.19, "600 K": 1.22}}, "dielectric_response": {"method": "Perturbation theory in r²SCAN+rVV10 by our DFT code, on a shifted 2×2×2 mesh, with the ions' part from the harmonic modes at Γ. One soft mode can dominate that part in a cell.", "known_error": "These weren't themselves checked against measurements. In 356 oxide cells both constants were a median 2% above those of a method in VASP, whose static constant erred by about 25% against measured oxides. That one was 1.6 to 1.8 times too high for five of nine films with much La or Zr, and only 0.4 to 0.6 of the four highest measured constants, those of Nb₂O₅, SrTa₂O₆, LaLuO₃ and a bismuth borate.", "electronic_dielectric_constant": 4.58, "static_dielectric_constant": 23.4, "mean_born_charges_e": {"Mg": 2.23, "O": -2.52, "Sc": 3.88, "Ta": 5.97, "Zr": 5.16}}, "run_times": ["r²SCAN+rVV10 relaxation, perturbation theory with a field and Allen–Feldman sums in our DFT code (100 atoms): 652 s on 16 vCPUs (Intel Xeon)."]}